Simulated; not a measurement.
{"formula": "LiNdTiO4", "space_group": "P4/nmm", "property": "phonon spectrum", "method": {"name": "harmonic phonons by finite displacements in r²SCAN", "program": "Our DFT code for the forces and phonopy 4.13 for the interpolation, with our own scripts for the force constants and sums", "known_error": "In our tests of r²SCAN on insulators without moments, the highest optical frequency at Γ, without any longitudinal shift, was typically 1.3% from the measured one (91 crystals) and the entropy at 298 K 1.2% (62), with nine in ten within about 6 and 4%, but one soft polar mode was 30% too low."}, "notes": ["The force constants are from frozen waves at 8 distinct wavevectors, on a superlattice that is at least 10 Å across.", "The LO–TO splitting is from Born charges and ε∞ found by perturbation theory in our DFT code with r²SCAN.", "The optical frequencies at Γ are without the shift of the longitudinal modes.", "The sums over the modes are given whether or not the crystal survives to each temperature, and leave out anharmonicity and thermal expansion.", "The sums also lack the part of the 4f electrons that are held in the core.", "An instability between the calculated wavevectors could be missed, as could a weak one to a uniform strain.", "The Debye temperature is that of a Debye spectrum with the same mean frequency, and can lie far from the usual one, which rests on the sound waves.", "The dispersion's lines are in the reciprocal axes of the conventional cell, and run from Γ up to the wave that doubles the primitive cell. A point with * is interpolated, which is least sure for the lowest branches, and can make a real mode imaginary. At ζ = 0 the longitudinal modes have their shift for that direction.", "Our tests of these vibrations against measurement had no crystal with a partly filled 4f shell in the core.", "The remaining notes are on the crystal's structure and ground state.", "Nd is calculated as trivalent, with its 4f electrons held in the core, so their moment and levels are left out. Its PAW file is pslibrary's, regenerated with an added f projector that was set by agreement with VASP.", "The gap in r²SCAN is usually too narrow, but the 4f levels that are left out, above all Pr's and Tb's, can really lie inside a wide gap, and make the real one narrower still."], "values": {"has_imaginary_modes": false, "highest_frequency_cm-1": 883, "optical_frequencies_at_gamma_cm-1": [73, 73, 126, 126, 146, 164, 164, 172, 175, 175, 233, 233, 242, 252, 259, 259, 312, 316, 319, 319, 322, 322, 324, 373, 373, 415, 415, 438, 478, 478, 487, 532, 560, 606, 606, 606, 606, 784, 854], "highest_longitudinal_frequency_at_gamma_cm-1": 883, "frequencies_at_zone_boundary_cm-1": {"Z": [42, 42, 53, 59, 59, 109, 125, 125, 151, 151, 201, 201, 214, 214, 214, 222, 252, 266, 266, 310, 315, 315, 324, 325, 325, 373, 373, 415, 415, 421, 438, 478, 478, 529, 563, 568, 606, 606, 606, 606, 854, 883], "M": [45, 45, 107, 107, 148, 148, 182, 182, 213, 213, 220, 220, 234, 234, 270, 270, 323, 323, 325, 325, 333, 333, 381, 381, 415, 415, 419, 419, 472, 472, 477, 477, 511, 511, 515, 515, 547, 547, 747, 747, 849, 849], "A": [69, 69, 96, 96, 148, 148, 188, 188, 201, 201, 213, 213, 234, 234, 297, 297, 310, 310, 323, 323, 328, 328, 388, 388, 414, 414, 416, 416, 473, 473, 477, 477, 511, 511, 515, 515, 547, 547, 747, 747, 849, 849], "X": [97, 97, 104, 104, 145, 145, 169, 169, 199, 199, 205, 205, 261, 261, 284, 284, 313, 313, 337, 337, 353, 353, 376, 376, 408, 408, 414, 414, 440, 440, 461, 461, 469, 469, 547, 547, 565, 565, 741, 741, 795, 795], "R": [97, 97, 120, 120, 139, 139, 162, 162, 169, 169, 240, 240, 261, 261, 297, 297, 306, 306, 313, 313, 353, 353, 382, 382, 414, 414, 429, 429, 440, 440, 442, 442, 471, 471, 548, 548, 565, 565, 742, 742, 795, 795]}, "dispersion_cm-1": {"(ζ, 0, 0)": {"ζ = 0": [0, 0, 0, 73, 73, 126, 127, 146, 164, 164, 172, 175, 210, 233, 238, 242, 252, 259, 259, 312, 316, 319, 322, 322, 324, 373, 373, 387, 415, 438, 478, 478, 487, 508, 532, 560, 606, 606, 606, 781, 784, 854], "ζ = 1/4*": [74, 81, 90, 92, 103, 146, 147, 166, 176, 179, 205, 217, 236, 237, 261, 274, 279, 282, 308, 322, 347, 348, 352, 354, 361, 371, 387, 394, 422, 443, 464, 465, 488, 491, 527, 527, 593, 593, 671, 793, 804, 821], "ζ = 1/2": [97, 97, 104, 104, 145, 145, 169, 169, 199, 199, 205, 205, 261, 261, 284, 284, 313, 313, 337, 337, 353, 353, 376, 376, 408, 408, 414, 414, 440, 440, 461, 461, 469, 469, 547, 547, 565, 565, 741, 741, 795, 795]}, "(ζ, ζ, 0)": {"ζ = 0": [0, 0, 0, 73, 73, 126, 127, 146, 164, 164, 172, 175, 210, 233, 238, 242, 252, 259, 259, 312, 316, 319, 322, 322, 324, 373, 373, 387, 415, 438, 478, 478, 487, 508, 532, 560, 606, 606, 606, 781, 784, 854], "ζ = 1/4": [74, 89, 96, 98, 121, 160, 163, 164, 171, 194, 229, 240, 264, 266, 270, 284, 285, 289, 321, 330, 342, 366, 366, 367, 368, 388, 406, 407, 412, 419, 453, 478, 482, 502, 525, 538, 563, 563, 706, 795, 829, 831], "ζ = 1/2": [45, 45, 107, 107, 148, 148, 182, 182, 213, 213, 220, 220, 234, 234, 270, 270, 323, 323, 325, 325, 333, 333, 381, 381, 415, 415, 419, 419, 472, 472, 477, 477, 511, 511, 515, 515, 547, 547, 747, 747, 849, 849]}, "(0, 0, ζ)": {"ζ = 0": [0, 0, 0, 73, 73, 126, 126, 146, 164, 164, 175, 175, 175, 233, 233, 242, 252, 259, 259, 312, 319, 319, 322, 322, 324, 373, 373, 415, 415, 420, 438, 478, 478, 532, 560, 569, 606, 606, 606, 606, 854, 883], "ζ = 1/4*": [26, 26, 34, 68, 68, 125, 125, 126, 155, 155, 188, 188, 194, 225, 225, 236, 252, 263, 263, 311, 316, 316, 324, 324, 324, 373, 373, 415, 415, 420, 438, 478, 478, 530, 562, 568, 606, 606, 606, 606, 854, 883], "ζ = 1/2": [42, 42, 53, 59, 59, 109, 125, 125, 151, 151, 201, 201, 214, 214, 214, 222, 252, 266, 266, 310, 315, 315, 324, 325, 325, 373, 373, 415, 415, 421, 438, 478, 478, 529, 563, 568, 606, 606, 606, 606, 854, 883]}}, "density_of_states": {"bin_width_cm-1": 50, "percent_of_modes": [0, 7, 6, 10, 8, 10, 12, 9, 10, 8, 8, 3, 1, 1, 2, 2, 5, 0]}, "mean_frequency_cm-1": 361, "mean_frequency_by_element_cm-1": {"Li": 386, "Nd": 141, "Ti": 354, "O": 412}, "debye_temperature_of_the_mean_frequency_K": 693, "widest_gap_cm-1": 0, "zero_point_energy_meV_per_atom": 67.2, "vibrational_free_energy_meV_per_atom": {"50 K": 67, "100 K": 66, "200 K": 57, "298 K": 42, "600 K": -42, "1000 K": -208}, "vibrational_entropy_J_per_K_mol_atoms": {"50 K": 1.0, "100 K": 4.2, "200 K": 11.8, "298 K": 18.7, "600 K": 33.6, "1000 K": 45.8}, "isochoric_heat_capacity_J_per_K_mol_atoms": {"50 K": 2.4, "100 K": 7.2, "200 K": 15.0, "298 K": 19.1, "600 K": 23.1, "1000 K": 24.2}, "isochoric_specific_heat_at_298_K_J_per_g_K": 0.507, "mean_on_site_force_constant_N_per_m": {"Li": 66, "Nd": 219, "Ti": 455, "O": 195}, "rms_displacement_along_one_axis_at_298_K_Å": {"Li": 0.114, "Nd": 0.07, "Ti": 0.064, "O": 0.088}, "rms_displacement_along_one_axis_at_0_K_Å": {"Li": 0.084, "Nd": 0.032, "Ti": 0.037, "O": 0.058}, "rms_displacement_by_axis_at_298_K_Å": {"Li": {"c": 0.135, "perpendicular to c": 0.101}, "Nd": {"c": 0.066, "perpendicular to c": 0.071}, "Ti": {"c": 0.074, "perpendicular to c": 0.058}, "O": {"c": 0.091, "perpendicular to c": 0.086}}}, "structure": {"origin_choice": 2, "cell": {"a": 3.712, "c": 12.152}, "sites": [["Li", "2a", 0.75, 0.25, 0], ["Nd", "2c", 0.25, 0.25, 0.3833], ["Ti", "2c", 0.25, 0.25, 0.7925], ["O", "2c", 0.25, 0.25, 0.576], ["O", "2c", 0.25, 0.25, 0.939], ["O", "4f", 0.75, 0.25, 0.2485]], "relaxed_in": "r²SCAN", "starting_structure": "a calculated one from the Materials Project"}, "ground_state": {"method": "r²SCAN", "program": "our DFT code", "energy_above_hull_meV_per_atom": 14, "magnetic_order_without_4f_moments": "none"}, "notes_on_the_results": {"notes": ["The zone's boundary is listed only where a wave doubles the cell. The softest mode there has 71% of its kinetic energy on Nd, 17% on O and 12% on Ti, and moves the atoms mostly perpendicular to c. Nd moves furthest.", "The spectrum has no gap wider than 6 cm⁻¹."]}, "run_times": {"this_property": ["Our DFT code, r²SCAN single point, 13 runs (14 atoms, 128 k-points): 13 to 53 s each on 4 vCPUs (AMD EPYC), summing to 8.1 min.", "Our DFT code, r²SCAN single point, 43 runs: from 17 s (28 atoms, 64 k-points) to 91 s (56 atoms, 32 k-points) on 16 vCPUs, summing to 21 min.", "Our DFT code, r²SCAN DFPT permittivity and Born charges with their ground state (14 atoms, 100 k-points, 400-point k-mesh for the field's response in a reduced basis, 784-point k-mesh for the sum of the electric susceptibility): 73 s on 16 vCPUs (AMD EPYC).", "phonopy, phonon spectrum and thermal properties from given force constants (14 atoms): 3 s on 4 vCPUs (AMD EPYC).", "phonopy, phonon density of states from given force constants (14 atoms): 2 s on 4 vCPUs (AMD EPYC).", "phonopy, phonon dispersion from given force constants (14 atoms): 1 s on 4 vCPUs (AMD EPYC).", "Together these used 6.5 vCPU-hours."]}}